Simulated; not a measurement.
{"formula": "LiI", "space_group": "P6_3mc", "property": "phonon spectrum", "method": {"name": "harmonic phonons by finite displacements in r²SCAN+rVV10", "program": "The DFT code for the forces and phonopy 4.13 for the interpolation, with our own scripts for the force constants and sums", "known_error": "In our tests of r²SCAN on insulators without moments, the highest optical frequency at Γ, without any longitudinal shift, was typically 1.3% from the measured one (91 crystals) and the entropy at 298 K 1.2% (62), with nine in ten within about 6 and 4%, but one soft polar mode was 30% too low."}, "notes": ["The force constants are from frozen waves at 12 distinct wavevectors, on a superlattice that is at least 18 Å across.", "The LO–TO splitting is from Born charges and ε∞ found by perturbation theory with r²SCAN.", "The optical frequencies at Γ are without the shift of the longitudinal modes.", "The sums over the modes are given whether or not the crystal survives to each temperature, and leave out anharmonicity and thermal expansion.", "An instability between the calculated wavevectors could be missed, as could a weak one to a uniform strain.", "The Debye temperature is that of a Debye spectrum with the same mean frequency, and can lie far from the usual one, which rests on the sound waves.", "The dispersion's lines are in the reciprocal axes of the conventional cell, and run from Γ up to the wave that doubles the primitive cell. A point with * is interpolated, which is least sure for the lowest branches, and can make a real mode imaginary. At ζ = 0 the longitudinal modes have their shift for that direction.", "The values leave out spin–orbit coupling.", "The remaining notes are on the crystal's structure and ground state.", "The gap of a halide in r²SCAN+rVV10 is typically 25 to 35% too narrow, by our tests.", "With spin–orbit coupling a gap in r²SCAN+rVV10 is usually too narrow, so it needn't be nearer the real one than the gap without."], "values": {"has_imaginary_modes": false, "highest_frequency_cm-1": 339, "optical_frequencies_at_gamma_cm-1": [31, 31, 84, 266, 270, 270, 274, 274, 315], "highest_longitudinal_frequency_at_gamma_cm-1": 339, "frequencies_at_zone_boundary_cm-1": {"A": [23, 23, 23, 23, 59, 59, 272, 272, 272, 272, 325, 325], "M": [30, 44, 44, 59, 74, 82, 265, 265, 268, 271, 320, 321], "L": [39, 39, 39, 39, 84, 84, 264, 264, 268, 268, 332, 332]}, "dispersion_cm-1": {"(ζ, 0, 0)": {"ζ = 0": [0, 0, 0, 31, 31, 84, 267, 270, 270, 274, 315, 339], "ζ = 1/8*": [12, 13, 28, 34, 42, 83, 266, 268, 272, 275, 312, 337], "ζ = 1/4": [22, 26, 39, 51, 57, 80, 265, 267, 271, 272, 310, 333], "ζ = 3/8*": [28, 38, 44, 61, 68, 80, 265, 266, 268, 271, 313, 328], "ζ = 1/2": [30, 44, 44, 59, 74, 82, 265, 265, 268, 271, 320, 321]}, "(ζ, ζ, 0)": {"ζ = 0": [0, 0, 0, 31, 31, 84, 267, 270, 270, 274, 315, 339], "ζ = 1/6*": [29, 31, 45, 56, 57, 79, 265, 265, 269, 280, 309, 327], "ζ = 1/4": [42, 44, 56, 57, 70, 78, 265, 266, 269, 278, 308, 317], "ζ = 1/3*": [51, 51, 51, 62, 75, 75, 267, 267, 269, 275, 310, 310], "ζ = 1/2": [30, 44, 44, 59, 74, 82, 265, 265, 268, 271, 320, 321]}, "(0, 0, ζ)": {"ζ = 0": [0, 0, 0, 31, 31, 84, 270, 270, 274, 274, 315, 336], "ζ = 1/8*": [7, 7, 16, 31, 31, 82, 270, 270, 274, 274, 315, 335], "ζ = 1/4": [13, 13, 29, 29, 32, 77, 270, 270, 273, 273, 318, 332], "ζ = 3/8*": [19, 19, 27, 27, 46, 69, 271, 271, 273, 273, 321, 329], "ζ = 1/2": [23, 23, 23, 23, 59, 59, 272, 272, 272, 272, 325, 325]}}, "density_of_states": {"bin_width_cm-1": 20, "percent_of_modes": [1, 16, 18, 11, 4, 0, 0, 0, 0, 0, 0, 0, 0, 33, 0, 6, 11]}, "mean_frequency_cm-1": 169, "mean_frequency_by_element_cm-1": {"Li": 278, "I": 59}, "debye_temperature_of_the_mean_frequency_K": 324, "widest_gap_cm-1": 179, "branch_groups": [{"branches": 6, "range_cm-1": [0, 84], "kinetic_energy_percent": {"I": 96}}, {"branches": 4, "range_cm-1": [263, 280], "kinetic_energy_percent": {"Li": 95}}, {"branches": 2, "range_cm-1": [308, 339], "kinetic_energy_percent": {"Li": 99}}], "zero_point_energy_meV_per_atom": 31.4, "vibrational_free_energy_meV_per_atom": {"50 K": 29, "100 K": 22, "200 K": -5, "298 K": -41, "600 K": -196, "1000 K": -461}, "vibrational_entropy_J_per_K_mol_atoms": {"50 K": 9.8, "100 K": 18.6, "200 K": 31.4, "298 K": 40.3, "600 K": 57.0, "1000 K": 69.6}, "isochoric_heat_capacity_J_per_K_mol_atoms": {"50 K": 10.6, "100 K": 15.5, "200 K": 21.2, "298 K": 23.1, "600 K": 24.4, "1000 K": 24.8}, "isochoric_specific_heat_at_298_K_J_per_g_K": 0.344, "mean_on_site_force_constant_N_per_m": {"Li": 33, "I": 42}, "rms_displacement_along_one_axis_at_298_K_Å": {"Li": 0.214, "I": 0.191}, "rms_displacement_along_one_axis_at_0_K_Å": {"Li": 0.103, "I": 0.054}, "rms_displacement_by_axis_at_298_K_Å": {"Li": {"c": 0.218, "perpendicular to c": 0.213}, "I": {"c": 0.191, "perpendicular to c": 0.191}}}, "measured": ["Measured on LiI (rock salt, Fm-3m): Debye temperature 179.8 K (single crystal, 295 K, from elastic constants, from Hill average velocities, ultrasonic pulse).", "Measured on LiI (NaCl structure, Fm-3m): Debye temperature 177 K (298 K, from elastic constants, from room-temperature elastic constants).", "Measured on LiI (Fm-3m): Debye temperature 200 K (from the low-temperature heat capacity).", "Measured on LiI (Fm-3m): heat capacity 51 J/(mol K) (298.15 K, evaluated compilation).", "Measured on LiI (fcc): heat capacity 51 J/(mol K) (298 K).", "Measured on LiI (fcc): heat capacity 51 J/(mol K), or 25.5 J/(K·mol of atoms) (298 K).", "Measured on LiI (Fm-3m): highest zone-centre phonon 144 cm⁻¹ (film, far-infrared transmission).", "Measured on LiI (cubic, Fm-3m): standard entropy 86.7 J/(mol K) (298 K).", "Measured on LiI (Fm-3m): standard entropy 86.78 J/(mol K) (298.15 K).", "Measured on LiI (Fm-3m): standard entropy 87 J/(mol K), or 43.5 J/(K·mol of atoms) (298 K)."], "structure": {"cell": {"a": 4.503, "c": 7.311}, "sites": [["Li", "2b", "1/3", "2/3", 0], ["I", "2b", "1/3", "2/3", 0.377]], "relaxed_in": "r²SCAN+rVV10", "starting_structure": "a calculated one from the Materials Project"}, "ground_state": {"method": "r²SCAN+rVV10", "program": "dft", "energy_above_hull_meV_per_atom": 0, "magnetic_order": "none"}, "notes_on_the_results": {"notes": ["The zone's boundary is listed only where a wave doubles the cell. The softest mode there has 95% of its kinetic energy on I, and moves the atoms mostly perpendicular to c."]}, "run_times": {"this_property": ["r²SCAN+rVV10 single point, 15 runs: from 10 s (4 atoms, 192 k-points) to 26 s (8 atoms, 96 k-points) on 4 vCPUs (AMD EPYC), summing to 4.8 min.", "r²SCAN+rVV10 single point, 34 runs (16 atoms, 48 k-points): 9 to 16 s each on 16 vCPUs (AMD EPYC), summing to 6.7 min.", "r²SCAN DFPT permittivity and Born charges with their ground state (4 atoms, 100 k-points, further k-points of its own for the field's response): 14 s on 4 vCPUs (Intel Xeon Platinum 8488C).", "phonopy, phonon spectrum and thermal properties from given force constants (4 atoms): 2 s on 4 vCPUs (Intel Xeon).", "phonopy, phonon density of states from given force constants (4 atoms): 2 s on 4 vCPUs (Intel Xeon).", "phonopy, phonon dispersion from given force constants (4 atoms): 1 s on 4 vCPUs (Intel Xeon).", "Together these used 2.1 vCPU-hours."]}}